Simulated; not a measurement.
{"formula": "Tl2SrInCl5", "space_group": "Cmc2_1", "property": "orbital make-up of the electronic states", "method": {"name": "r²SCAN+rVV10, with Löwdin's projections of the states", "program": "our DFT code", "known_error": "In our tests on 61 crystals, our DFT code and VASP agreed within 0.05 eV on a centre and 1 point on a share nine times in ten, but another choice of orbitals often changes a share by 10 to 60% of itself, and typically moves a centre by 0.1 eV, or by 0.3 for an early metal's d and 0.7 for a metal's p."}, "notes": ["Our DFT code projects the states on free atoms' orbitals, made orthogonal by Löwdin's method, and our own script averages over energy, so counts and shares are approximate.", "A shell's centre is the mean energy of the middle 80% of its filled states, over all its element's atoms, and its marks are the means around their 10% and 90% points. Its count includes its share of the bonds, so a formally empty shell has one too.", "Energies are from the valence-band top, and states are counted down to −17 eV. A shell may have gaps between its marks, so its centre is a mean and needn't be a level. Weight in a distant band can pull a mark far out, and the centre too.", "The shares of the highest filled and the lowest empty state are means over any states that are degenerate with them. Those within 0.3 eV can differ, since a flatter band nearby can outweigh that state.", "The rest of the states lies in shells that aren't named, such as most elements' outer s, or in no orbital, as between the atoms. Most metals' empty p shells aren't projected on, so their neighbours' counts and shares take in part of that weight.", "The empty d shell of Sr is projected on for the shares, and not for the counts.", "The d shell of Sr is wide enough to take in part of the neighbours' states, so its weight in the filled states can be too high.", "These states are calculated without spin–orbit coupling, which would split In 5p and Tl 6p.", "The remaining notes are on the crystal's structure and ground state.", "Without spin–orbit coupling, the gap in r²SCAN+rVV10 of a halide of Tl or Pb is typically about 10% too narrow."], "values": {"filled_shells": {"Tl 6s": {"electrons_per_atom": 1.9, "centre_eV": -3.54, "lower_mark_eV": -4.9, "upper_mark_eV": -0.7}, "Tl 6p": {"electrons_per_atom": 0.8, "centre_eV": null, "lower_mark_eV": null, "upper_mark_eV": -1.5}, "In 5s": {"electrons_per_atom": 1.9, "centre_eV": -1.95, "lower_mark_eV": -4.2, "upper_mark_eV": -0.1}, "In 5p": {"electrons_per_atom": 0.8, "centre_eV": null, "lower_mark_eV": null, "upper_mark_eV": -0.6}, "Cl 3p": {"electrons_per_atom": 5.6, "centre_eV": -2.37, "lower_mark_eV": -3.7, "upper_mark_eV": -1.2}}, "shares_within_0.3_eV_of_the_valence_band_top_percent": {"Cl 3p": 43, "In 5s": 42, "Tl 6s": 6, "In 5p": 4, "Tl 6p": 2, "Sr 4d": 1, "the rest": 2}, "shares_within_0.3_eV_of_the_conduction_band_bottom_percent": {"In 5p": 69, "Tl 6p": 14, "Cl 3p": 8, "In 5s": 1, "Sr 4d": 1, "Tl 6s": 1, "the rest": 6}, "shares_of_the_highest_filled_state_percent": {"Cl 3p": 47, "In 5s": 35, "Tl 6s": 11, "In 5p": 4, "Tl 6p": 1, "Sr 4d": 1, "the rest": 1}, "shares_of_the_lowest_empty_state_percent": {"In 5p": 68, "Tl 6p": 14, "Cl 3p": 8, "Sr 4d": 1, "Tl 6s": 1, "the rest": 8}}, "structure": {"cell": {"a": 4.263, "b": 17.905, "c": 16.168}, "sites": [["Tl", "4a", 0, 0.0302, 0], ["Tl", "4a", 0, 0.1723, 0.4236], ["Sr", "4a", 0, 0.2789, 0.6395], ["In", "4a", 0, 0.4329, 0.2411], ["Cl", "4a", 0, 0.116, 0.6197], ["Cl", "4a", 0, 0.2095, 0.0184], ["Cl", "4a", 0, 0.2448, 0.2534], ["Cl", "4a", 0, 0.4392, 0.6384], ["Cl", "4a", 0, 0.4415, 0.8894]], "relaxed_in": "r²SCAN+rVV10", "starting_structure": "a calculated one from the Alexandria database"}, "ground_state": {"method": "r²SCAN+rVV10", "program": "our DFT code", "energy_above_hull_meV_per_atom": 104, "magnetic_order": "none"}, "notes_on_the_results": {"notes": ["Part of Tl 6p lies far down, among the s bands, which pull its lower mark down to −14.5 eV, and can pull its centre too, which comes out at −4.76 eV, so neither is given as a value.", "Part of In 5p lies far down, among the s bands, which pull its lower mark down to −14.6 eV, and can pull its centre too, which comes out at −4.22 eV, so neither is given as a value."]}, "run_times": {"this_property": ["Our DFT code, r²SCAN+rVV10 single point with density of states, 2 runs (18 atoms, 108 k-points, 784-point k-mesh for the density of states): 3.1 to 3.4 min each on 16 vCPUs (Intel Xeon).", "Of these, the runs added for the analysis of the shells (methods run: r²SCAN+rVV10) used 50 vCPU-minutes.", "Of these, the runs added for the analysis of the band edges (methods run: r²SCAN+rVV10) used 54 vCPU-minutes.", "A calculation may also rest on runs that weren't added for it."]}}